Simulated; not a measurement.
{"fragment": "Al(EtCp)Cl", "formula": "AlC7H9Cl", "abbreviations": {"EtCp": "ethylcyclopentadienyl, C7H9"}, "face": "Ni₂Al₃(10-11)", "about": "Part of a network of reactions for the thermal atomic layer deposition of Ni2Al3 on itself. The slab was cut from the crystal at rev-vdW-DF2's lattice (a = 4.023, c = 4.895 Å), and is 8.5 Å thick, with its lowest 56% of atoms held and Al outermost. In rev-vdW-DF2 it had the lowest surface energy of 27 endings of 9 low-index faces that aren't polar, each in its smallest cell, at chemical potentials midway between those of the film's equilibria with its two neighbouring solids. In rev-vdW-DF2's tests of this slab with Cl, CO and an adatom, a finer k-mesh than the energies' moved an energy of adsorption by up to 0.01 eV (0.9%), a wider cell (where the site was the same) by 0.01 eV (0.9%), and more held layers by 0.04 eV (2.9%), where the percentages are of those energies' mean size.", "method": "Plane-wave PAW DFT. rev-vdW-DF2 made the structures and vibrations, from starts that learned potentials proposed, and r²SCAN+rVV10, optB88-vdW and RPBE are single points on those structures. optB88-vdW is close kin to rev-vdW-DF2, so their agreement shows little, and RPBE has no dispersion, so it binds large fragments too weakly. A star marks what is adsorbed. Each fragment is alone in its cell on a clean face, where a film that grows is crowded and rough. Energies are electronic, with no zero-point energy unless they say so. The slab is Al60Ni30, with its lowest 50 atoms held, in a cell of 1.21 nm² by 27.5 Å, with a dipole correction. Its k-mesh is 2×2 shifted for structures and 3×3 for energies, which are extrapolated from a Gaussian smearing of 0.2 eV. Each energy had a search for lower electronic states. rev-vdW-DF2's also tested for a magnet, and the other methods have spin only where it found one. Free molecules and solids were relaxed in rev-vdW-DF2 too, in cells and meshes of their own, and each method has one cutoff for them and the slab. Atoms count as bonded within 1.22 times the sum of their covalent radii plus 0.1 Å, and hollows of different stacking aren't told apart. Wavenumbers are with the slab held still, so by the reduced mass the stretch of a bond to one of its atoms is too low, by up to about half where that atom is much the lighter.", "search": "The learned potential PET-MAD relaxed 112 starts, which were made by docking it at random sites. It then tried 96 changes to the lowest. Another learned potential relaxed 144 more starts. DFT relaxed 6 of the proposed structures. Its state came from none of those searches' starts, but from a second search or a saddle's descent.", "known_errors": ["Against 9 binding energies of H, O and small molecules on Ru, Rh and Ir, derived from measurements, the mean absolute error was 0.33 eV (29% of the mean size) in rev-vdW-DF2, 0.49 (43%) in r²SCAN+rVV10, 0.33 (29%) in optB88-vdW and 0.29 (25%) in RPBE. In rev-vdW-DF2, all of them were too strong. RPBE's error is mostly that of NH₃ and two alkanes, which it binds too weakly or not at all. In rev-vdW-DF2, 7 differences between them of over 0.2 eV (0.61 on average) were 25% off, and 100% had the right sign. So rev-vdW-DF2 missed our pass mark (0.2 eV and 25%, with differences under 50% off and 85% right in sign). Trends between faces are barely tested. No measured case had a halogen, a precursor or a large ligand, or was on Mo or a compound.", "In all 26 whole reactions that were checked against tabulated enthalpies (of metal halides, carbonyls and RuO₄), all four methods put the way from the gaseous precursor to the film too far uphill, by a mean 1.6 to 1.9 eV a molecule (47% to 57% of the mean size). Their spread doesn't show this error, and how it's shared among the steps is unknown.", "A random 75 early fragments were searched again, about three times as hard and from another seed. In rev-vdW-DF2 that found a state over 0.1 eV lower (3% of a mean formation energy) in 6 of them, by at most 0.8 eV. The larger ones among them had had about 50 to 65 starts on PET-MAD, where later ones have 112."], "first_starts_that_became_something_else_on_PET-MAD": {"Al(EtCp)* + Cl*": 12, "Al(cyclo[C(CH2CH3)CHCHCHClCH])*": 1}, "formation_energy_eV": {"reaction": "Al(solid) + 7 CH4(g) + HCl(g) → Al(EtCp)Cl* + 10 H2(g)", "rev-vdW-DF2": 4.15, "r²SCAN+rVV10": 4.99, "optB88-vdW": 3.87, "RPBE": 6.42, "range": "2.55 eV, 52% of their mean size (1.12 eV without RPBE)", "signs": "agree"}, "in_rev-vdW-DF2": {"bonded": "Al to 4 Al; C to 1 Al (×2); Cl to 1 Al", "bonds_to_the_slab_Å": {"Al1–Al(s)": [2.64, 2.73, 2.76, 2.77], "C10–Al(s)": [2.08], "C12–Al(s)": [2.09], "Cl18–Al(s)": [2.38]}, "own_bonds_Å": {"C2–C6": 1.53, "C6–C9": 1.5, "C9–C10": 1.5, "C10–C12": 1.55, "Al1–C14": 1.98, "C12–C14": 1.56, "C9–C16": 1.36, "C14–C16": 1.49, "Al1–Cl18": 2.4}, "bader_charge_e": "not given, as its basins were doubtful", "work_function_eV": {"clean": 3.87, "with_it": 3.98}, "largest_move_of_a_slab_atom_Å": 0.43, "poses_and_their_eV_above_it_on_the_structures_mesh": [["Al to 4 Al; C to 1 Al (×2); Cl to 1 Al", 0.0], ["Al to 1 Al; Cl to 1 Al", 0.12], ["Al to 4 Al; Cl to 1 Al", 0.16], ["Al to 4 Al; Cl to 1 Al", 0.17], ["Al to 4 Al; Cl to 1 Al", 0.23]], "structure_Å": "Al1 0.00 0.00 1.98; C2 1.38 -5.94 3.72; H3 2.17 -6.70 3.84; H4 0.61 -6.37 3.06; H5 0.93 -5.75 4.70; C6 1.96 -4.65 3.13; H7 2.78 -4.27 3.76; H8 2.43 -4.91 2.15; C9 0.94 -3.57 2.94; C10 -0.35 -3.78 2.21; H11 -0.98 -4.55 2.71; C12 -1.02 -2.38 2.22; H13 -2.09 -2.42 2.48; C14 -0.22 -1.51 3.24; H15 -0.76 -1.26 4.16; C16 1.01 -2.33 3.48; H17 1.85 -1.97 4.08; Cl18 1.30 1.96 2.47; Al(s) -1.62 0.93 0.12; Al(s) 1.64 -1.00 -0.01; Al(s) 1.12 1.71 0.12; Al(s) -1.03 -1.81 0.21; Al(s) -0.23 -4.52 0.27"}, "run_times": ["a search for a fragment's poses with the learned potential PET-MAD (108 atoms): 883 s on 16 vCPUs (AMD EPYC).", "relaxations with a learned potential, and not DFT (108 atoms): 33 s on one shared H100.", "rev-vdW-DF2 relaxation of a slab, 7 runs (90 to 108 atoms): 31 to 826 s each on 16 vCPUs (AMD EPYC, Intel Xeon).", "rev-vdW-DF2 single point on a slab, with a search for lower electronic states, 3 runs (90 to 108 atoms): 22 to 587 s each on 16 vCPUs (AMD EPYC, Intel Xeon).", "r²SCAN+rVV10 single point on a slab, with a search for lower electronic states, 2 runs (90 to 108 atoms): 176 to 209 s each on 16 vCPUs (AMD EPYC, Intel Xeon).", "optB88-vdW single point on a slab, with a search for lower electronic states, 2 runs (90 to 108 atoms): 123 to 224 s each on 16 vCPUs (Intel Xeon).", "RPBE single point on a slab, with a search for lower electronic states, 2 runs (90 to 108 atoms): 45 to 205 s each on 16 vCPUs (AMD EPYC, Intel Xeon).", "rev-vdW-DF2 force constants of an adsorbate by finite differences in the DFT code, 3 runs (108 atoms): 549 to 987 s each on 16 vCPUs (AMD EPYC)."]}